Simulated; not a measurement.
{"formula": "HgCd2Te2Se", "space_group": "Cmc2_1", "property": "electric field gradients and quadrupole couplings", "method": {"name": "r²SCAN+rVV10", "program": "dft", "known_error": "These runs use's own PAW data, which differ from the ground state's."}, "notes": ["The gradients are for atoms at rest. Vzz is the tensor's principal value of largest size. A coupling is the size of eQVzz/h, for the isotope's tabulated quadrupole moment Q (Stone, IAEA, INDC(NDS)-0833, 2021).", "Spin–orbit coupling is left out, which can move the gradients at and beside Hg and Te. In our tests it moved some heavy elements' by next to nothing, and Bi's in Bi₂Se₃ by over half.", "We haven't compared a gradient at Hg with measurement, so the known error doesn't cover it.", "The remaining notes are on the crystal's structure and ground state.", "Without spin–orbit coupling, a narrow gap in r²SCAN+rVV10 of a compound of Sb, Te, Hg or Tl can be too wide as well as too narrow.", "With spin–orbit coupling a gap in r²SCAN+rVV10 is usually too narrow, so it needn't be nearer the real one than the gap without."], "values": {"sites": {"Hg": {"Vzz_1e21_V_per_m2": 4.14, "asymmetry": 0.38, "Vzz_axis": "towards a neighbouring Se", "isotope": "201Hg", "quadrupole_coupling_size_MHz": 38.7, "highest_NQR_line_MHz": 19.8}, "Cd": {"Vzz_1e21_V_per_m2": -2.03, "asymmetry": 0.03}, "Te": {"Vzz_1e21_V_per_m2": 8.78, "asymmetry": 0.05}, "Se": {"Vzz_1e21_V_per_m2": 6.56, "asymmetry": 0.49}}}, "structure": {"cell": {"a": 13.528, "b": 7.801, "c": 7.404}, "sites": [["Hg", "4a", 0, 0.1631, 0], ["Cd", "8b", 0.158, 0.3232, 0.4751], ["Te", "8b", 0.1656, 0.3336, 0.8561], ["Se", "4a", 0, 0.1575, 0.361]], "relaxed_in": "r²SCAN+rVV10", "starting_structure": "a calculated one from the Alexandria database"}, "ground_state": {"method": "r²SCAN+rVV10", "program": "dft", "energy_above_hull_meV_per_atom": 35, "magnetic_order": "none"}, "run_times": {"this_property": ["r²SCAN+rVV10 single point with electric field gradients (12 atoms, 5×5×5 k-mesh): 40 s on 4 vCPUs (Intel Xeon)."]}}